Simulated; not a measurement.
{"formula": "Fe4OF6", "space_group": "C2/c", "property": "altermagnetism and spin splitting", "method": {"name": "r²SCAN+U (U = 2.5 eV on Fe)", "program": "dft", "known_error": "Its classing of a given order agreed with a second analysis for all 137 antiferromagnets in our tests, so it is as sure as the calculated order and structure."}, "notes": ["These values belong to the calculated collinear order, which may well not be the real one, and another order would have others.", "In the calculated order, spins are opposed in all of the Fe1–Fe1 pairs at 3.13 Å and in none of the Fe1–Fe2 pairs at 3.22 Å. An element's sites are numbered as they come in the structure. The real crystal's pattern can be another.", "The remaining notes are on the crystal's structure and ground state.", "In our tests on five chlorides and bromides, the gap in r²SCAN with a U was up to 1.5 eV too narrow. We have tested no fluoride, whose gap may be several eV too narrow.", "r²SCAN+U can choose the wrong magnetic order, or give one to a crystal that really has none."], "caution": "The crystal's structure or ground state is in some doubt; see the notes after the results.", "structure": {"cell": {"a": 9.873, "b": 10.068, "c": 5.113, "beta": 88.44}, "sites": [["Fe", "8f", 0.1138, 0.1407, 0.0307], ["Fe", "8f", 0.1283, 0.3819, 0.4437], ["O", "4e", 0, 0.255, 0.25], ["F", "4e", 0, 0.5441, 0.25], ["F", "4e", 0, 0.9651, 0.25], ["F", "8f", 0.2104, 0.2705, 0.7465], ["F", "8f", 0.2379, 0.4681, 0.1289]], "relaxed_in": "r²SCAN+U (U = 2.5 eV on Fe)", "starting_structure": "a calculated one from the Materials Project"}, "values": {"is_altermagnet": false, "largest_spin_moment_within_a_sphere_μB": 3.49, "best_other_order_less_best_altermagnet_meV_per_magnetic_atom": -1.5}, "ground_state": {"method": "r²SCAN+U", "program": "dft", "energy_above_hull_meV_per_atom": 36, "magnetic_order": "antiferromagnetic"}, "notes_on_the_results": {"notes": ["It isn't an altermagnet, since an inversion takes one spin's atoms to the other's, which makes the two spins' bands the same at every k-point. Of the orders that were searched, the best altermagnet lies 1.5 meV per Fe higher. That compares the best order of each sort on the structure and k-points of the search's rougher runs, and so leaves out what each gains by relaxing.", "The remaining notes are on the crystal's structure and ground state.", "The lowest calculated mixture of competing phases rests on the fitted energy of Fe, with which that metal's compounds are usually off by 0.1 eV for each of its atoms, and seldom by over 0.3. Alloys and other metal-rich compounds of Fe are left out in r²SCAN+U, and one of them might lower the mixture."]}}